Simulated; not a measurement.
{"formula": "GdPt2", "space_group": "Fd-3m", "property": "relaxed structure and ground state", "method": {"name": "PBE", "program": "VASP 6.6.1", "in_general": "The crystal is relaxed with density functional theory in VASP, a plane-wave PAW code, using PBE, a GGA functional, with spin. DFT starts from a learned potential's guess (PET-MAD or PET-OMat) where that lies near the starting structure, and from the starting structure too where the guess goes far. A few collinear magnetic orders are tried wherever a moment survives, and the relaxation keeps the starting symmetry unless such an order lowers it. All this is at 0 K, for perfectly ordered crystals, without zero-point energy, spin–orbit coupling, a Hubbard U or long-range dispersion forces. VASP gives the energies, forces and stresses, and our own optimiser moves the atoms and the cell, with the stress corrected for the finite cutoff."}, "structure": {"origin_choice": 2, "cell": {"a": 7.729}, "sites": [["Gd", "8a", 0.125, 0.125, 0.125], ["Pt", "16d", 0.5, 0.5, 0.5]], "relaxed_in": "PBE", "starting_structure": "a measured one from the Crystallography Open Database", "before_relaxation": {"space_group": "Fd-3m", "origin_choice": 2, "cell": {"a": 7.634}, "sites": [["Gd", "8a", 0.125, 0.125, 0.125], ["Pt", "16d", 0.5, 0.5, 0.5]]}}, "values": {"volume_Å3_per_atom": 19.24, "density_g_per_cm3": 15.75, "formation_energy_eV_per_atom": -1.093, "band_gap_eV": 0.0, "magnetic_order": "antiferromagnetic", "net_spin_moment_μB_per_formula_unit": 0.0, "largest_atomic_spin_moment_μB": 6.93}, "measured": ["Measured at an unlisted temperature: a = 7.634 Å (Journal of Physics F 6, 1125, 1976; COD 1522996). The relaxed volume is 3.8% larger."], "notes_on_the_results": {"notes": ["Relaxed GdPt₂: space group Fd-3m, 6 atoms in the primitive cell, 19.24 Å³ per atom, 15.75 g/cm³", "Neighbours: Gd has 12 Pt at 3.20 Å and 4 Gd at 3.35 Å. Pt has 6 Pt at 2.73 Å and 6 Gd at 3.20 Å [icosahedron].", "Formation energy: −1.093 eV per atom, from hcp Gd (space group P6_3/mmc, antiferromagnetic in PBE, unlike the real metal) and fcc Pt (space group Fm-3m).", "Magnetism: undecided, since the lowest states are too close to rank with confidence. One has a net moment of 7.0 μB per formula unit, and the results here are for another, which is antiferromagnetic, with no net moment. Spins are opposed in 3/4 of the Gd–Gd pairs at 3.35 Å. The spins form (111) layers 1.1 to 3.3 Å apart, two up and two down. The moments within atomic spheres, whose radii are about 0.4 of each atom's shortest bond and so grow with it, are Gd ±6.93 μB.", "This is the lowest state found from five collinear starts. On the structure relaxed from parallel spins, rougher runs with fewer k-points give the states these energies in meV per Gd, by the share of Gd–Gd pairs that are opposed: this order (3/4 at 3.35 Å), −4.6; half at 3.35 Å, −2.3; 1/4 at 3.35 Å, −1.7; all at 3.35 Å, −0.5; parallel, 0. With the full k-points, and relaxed only where that promised a gain, this state lies 2.1 meV per Gd below parallel spins. This order promised next to none, so its structure is the one to which the parallel start relaxed.", "Band gap (PBE): none, so it is a metal. The density of states at the Fermi level, averaged over about 0.1 eV, is 0.51 per eV per atom."]}, "run_times": {"this_calculation": ["VASP, PBE single point, 9 runs (spin-polarised): from 47 s (6 atoms, 4×4×4 k-mesh, light settings) to 5.6 min (12 atoms, 256 k-points) on 16 vCPUs, summing to 22 min.", "The learned potential PET-OMat, finite-difference Hessian to precondition DFT's relaxation (6 atoms): 8 s on 4 vCPUs (AMD EPYC).", "VASP, PBE relaxation (6 atoms, 6×6×6 k-mesh, spin-polarised, 2 steps): 2.4 min on 16 vCPUs (AMD EPYC).", "VASP, PBE single point with band energies (12 atoms, 256 k-points, bands at 68 k-points, spin-polarised): 15 min on 16 vCPUs (AMD EPYC).", "Together these used 11 vCPU-hours."]}}